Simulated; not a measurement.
{"formula": "Ti5Te4", "space_group": "I4/m", "property": "electric field gradients and quadrupole couplings", "method": {"name": "r²SCAN", "program": "dft", "known_error": "In our tests on 74 crystals, none a known magnet or with a U, 83 quadrupole couplings lay typically 10% from the measured ones, but small ones can be far off, and in four salts with nearly degenerate d orbitals Fe's Mössbauer splittings were mostly 1.6 to 3 times too large."}, "notes": ["The gradients are for atoms at rest. Vzz is the tensor's principal value of largest size. A coupling is the size of eQVzz/h, for the isotope's tabulated quadrupole moment Q (Stone, IAEA, INDC(NDS)-0833, 2021). A site's number counts its element's sites in the structure's order.", "Spin–orbit coupling is left out, which can move the gradients at and beside Te. In our tests it moved some heavy elements' by next to nothing, and Bi's in Bi₂Se₃ by over half."], "caution": "Some of these results are doubtful; see the notes after them.", "values": {"sites": {"Ti1": {"Vzz_1e21_V_per_m2": -3.85, "asymmetry": 0.12, "Vzz_axis": "along c", "isotope": "49Ti", "quadrupole_coupling_size_MHz": 23.0, "highest_NQR_line_MHz": 4.92}, "Ti2": {"Vzz_1e21_V_per_m2": -1.28, "asymmetry": 0.81, "isotope": "49Ti", "quadrupole_coupling_size_MHz": 7.63, "highest_NQR_line_MHz": 1.52}, "Te": {"Vzz_1e21_V_per_m2": -6.34, "asymmetry": 0.95}}}, "structure": {"cell": {"a": 10.304, "c": 3.928}, "sites": [["Ti", "2a", 0, 0, 0], ["Ti", "8h", 0.3184, 0.3927, 0], ["Te", "8h", 0.0684, 0.2723, 0]], "relaxed_in": "r²SCAN", "starting_structure": "a measured one from the Crystallography Open Database"}, "ground_state": {"method": "r²SCAN", "program": "dft", "energy_above_hull_meV_per_atom": 0, "magnetic_order": "antiferromagnetic"}, "notes_on_the_results": {"notes": ["At Te, a coarser mesh of k-points may change the gradient by up to a quarter, or by 0.04 × 10²¹ V/m² where it is small.", "The gradients are those of the magnetic state, whose order, uneven filling of the orbitals or slight distortion can give a site a gradient or an asymmetry that the structure's symmetry forbids. Where it makes a site's atoms differ, the largest is given. Vzz runs from −1.28 to +0.75 at Ti2 and from −6.34 to −6.13 at Te. An NQR line leaves out the hyperfine field of that order, which would split it.", "Where the asymmetry is near 1, Vzz's sign and axis say little.", "The remaining notes are on the crystal's structure and ground state.", "Its volume ends 7% larger than in the measured structure from which it began, which is beyond the usual error.", "Only some starts reach its moments, and DFT often gives such a metal moments that the real one lacks, so this one's may not be real.", "In its magnetic order, a distortion strains the crystal by up to 1.6% and shifts atoms by up to 0.07 Å, which is averaged out in the structure that is given."]}, "run_times": {"this_property": ["r²SCAN single point with electric field gradients, 2 runs (18 atoms, spin-polarised): 1.9 min (245 k-points) and 5.2 min (486 k-points) on 16 vCPUs (Intel Xeon)."]}}